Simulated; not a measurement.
{"material": "amorphous Ta₆₀Al₂₄Ge₁₆ oxide", "family": "optical oxide films and glasses", "design": {"base": "Ta", "second": "Al", "second_percent": 24, "third": "Ge", "third_percent": 16, "fourth": null, "fourth_percent": 0}, "nominal_atomic_percent": {"Al": 7.55, "Ge": 5.03, "O": 68.55, "Ta": 18.87}, "method": "One cell of this glass, which learned potentials quenched from the melt and DFT then relaxed. One cell's values scatter about the glass's. Springs kept the hot anions from pairing. So fast a quench leaves more disorder than a real glass has, and the composition may really crystallise or unmix. VASP then calculated the cells in r²SCAN+rVV10 at one k-point, without spin. A learned potential proposes how the ions follow a strain or a field, and directions in which it slides are pinned. That can leave one cell's modulus a fifth too high. The moduli are Voigt's averages, an upper bound. Neighbours are counted within 1.32 times the cation's usual distance to its three nearest anions, and their means are over the cations. The mean bond length averages each kind of bond's median. The formation energy is from the elements' crystals and molecules, with no correction. The electrons' responses are plain r²SCAN's. The spectrum is of independent electrons on a finer mesh, with the empty bands raised by HSE06's shift. Tauc's line is fitted where α is 30,000 to 200,000 per cm, and no gap is given where it ends well below the cells' lowest transitions. The index is at 633 nm, from ε∞ in a finite field, with that spectrum's dispersion.", "check_against_measurements": {"summary": "Against measurements on dense films and bulk glasses of oxides and oxynitrides, this method's mean error, and its root-mean-square error in a change, were: density 1% low and 5% (45 cases); Young's modulus 18% low and 21% (29 cases); index 1% high and 3% (34 cases); dielectric constant κ 3% low and 37% (76 cases); Tauc gap 13% low and 23% (31 cases, and 1 with no value). Over amorphous materials of all sorts, they were 1% high and 2% for 50 bond lengths, and 1% high and 13% for 53 coordination numbers. No formation energy or thermal conductivity was compared.", "properties": {"density": {"bar": "met", "least_change_taken_as_resolved": "12%"}, "Young's modulus": {"bar": "missed, with an error in a change of 21% (23% among films), against a bar of 11% and 64% for predicting no change", "least_change_taken_as_resolved": "26%"}, "refractive index": {"bar": "missed, with an error in a change of 4.1% among films, against a bar of 3.5% and 19% for predicting no change", "least_change_taken_as_resolved": "7%"}, "dielectric constant κ": {"bar": "missed, with an error in a change of 37% (45% among films), against a bar of 15% and 90% for predicting no change", "least_change_taken_as_resolved": "57%"}, "Tauc gap": {"bar": "missed, with an error in a change of 23%, against a bar of 9% and 39% for predicting no change", "least_change_taken_as_resolved": "26%"}, "mean bond length": {"bar": "missed, with an error in a change of 2.7% among films, against a bar of 2% and 22% for predicting no change", "least_change_taken_as_resolved": "4%"}, "mean coordination number": {"bar": "missed, with an error in a change of 13% (15% among films), against a bar of 10% and 69% for predicting no change", "least_change_taken_as_resolved": "17%"}}}, "atoms_in_the_cell": {"Al": 7, "Ge": 5, "O": 68, "Ta": 19}, "density_g_per_cm3": 6.531, "youngs_modulus_gpa": 91.499, "mean_coordination": 5.161, "mean_bond_length_angstrom": 1.901, "formation_energy_ev_per_atom": -2.879, "bulk_modulus_gpa": 70.603, "shear_modulus_gpa": 35.63, "failures": [], "structure_from_the_learned_potential": {"cubic_cell_side_angstrom": 10.947, "positions_angstrom": {"Al": [[2.794, 10.903, 6.05], [9.645, 8.744, 9.424], [8.756, 0.902, 0.469], [6.065, 5.466, 5.386], [3.527, 1.326, 8.972], [1.326, 6.805, 1.873], [6.333, 10.473, 1.493]], "Ge": [[8.535, 9.681, 3.189], [0.628, 0.996, 10.613], [10.103, 6.4, 7.043], [3.635, 4.345, 8.695], [2.362, 6.791, 7.166]], "O": [[3.148, 3.846, 1.67], [8.376, 7.9, 2.99], [6.378, 3.737, 5.873], [2.638, 6.49, 3.06], [7.216, 6.021, 4.038], [8.191, 9.776, 9.472], [4.497, 8.242, 2.137], [9.779, 4.406, 3.991], [2.006, 3.954, 4.232], [3.54, 1.729, 10.738], [9.394, 7.832, 10.936], [9.203, 2.291, 1.416], [5.752, 9.64, 0.046], [5.143, 7.383, 4.428], [2.199, 7.722, 0.678], [8.995, 1.409, 6.848], [0.857, 5.919, 7.22], [2.016, 9.192, 3.084], [6.854, 10.765, 7.385], [3.473, 0.033, 7.728], [8.155, 10.653, 1.662], [2.55, 7.928, 8.435], [7.948, 2.948, 8.711], [5.632, 3.179, 0.794], [4.562, 6.92, 10.181], [9.928, 0.784, 10.177], [7.519, 4.326, 10.858], [6.242, 6.374, 6.867], [0.893, 2.596, 0.38], [3.765, 5.768, 7.634], [3.793, 9.85, 5.012], [1.515, 9.825, 6.79], [0.101, 1.966, 3.435], [6.818, 6.64, 1.172], [6.569, 9.391, 2.906], [5.175, 5.482, 2.478], [10.905, 3.147, 8.946], [5.964, 1.154, 5.242], [9.3, 4.825, 7.151], [3.182, 1.858, 5.614], [7.376, 3.474, 2.982], [8.795, 5.422, 1.785], [10.044, 5.257, 10.095], [1.694, 0.774, 9.253], [4.398, 4.807, 4.988], [5.345, 4.344, 9.168], [4.647, 2.901, 3.388], [3.314, 2.823, 8.025], [7.364, 6.539, 9.472], [9.738, 6.843, 5.395], [0.855, 5.297, 1.124], [9.574, 7.614, 8.096], [2.527, 1.162, 2.579], [10.875, 7.033, 2.888], [5.237, 0.736, 1.939], [8.181, 9.903, 4.937], [2.617, 7.39, 5.556], [2.327, 4.807, 9.759], [0.278, 9.442, 9.374], [3.279, 9.744, 10.135], [5.433, 1.36, 9.047], [1.428, 0.386, 4.836], [0.176, 2.814, 6.252], [8.46, 1.464, 4.257], [7.188, 1.058, 10.629], [5.782, 8.685, 8.536], [10.251, 10.106, 3.211], [0.824, 10.865, 1.036]], "Ta": [[6.488, 2.836, 9.865], [1.924, 9.756, 8.579], [9.211, 2.748, 3.201], [6.499, 10.388, 9.228], [4.94, 2.718, 5.198], [1.303, 2.355, 4.897], [7.677, 0.514, 5.837], [6.689, 4.558, 1.679], [9.403, 6.26, 3.641], [3.881, 8.339, 0.232], [0.719, 4.28, 10.55], [3.451, 8.291, 4.125], [3.903, 1.987, 1.571], [3.455, 4.787, 3.234], [9.634, 3.058, 7.66], [5.782, 6.829, 8.605], [6.314, 7.456, 2.858], [1.054, 10.793, 2.915], [8.631, 6.16, 10.927]]}}, "structure_relaxed_by_dft": {"cubic_cell_side_angstrom": 10.889, "positions_angstrom": {"Al": [[2.775, 10.852, 5.972], [9.614, 8.717, 9.403], [8.772, 0.849, 0.41], [5.912, 5.575, 5.282], [3.576, 1.316, 8.88], [1.313, 6.913, 1.876], [6.408, 10.522, 1.408]], "Ge": [[8.473, 9.632, 3.217], [0.604, 1.051, 10.507], [10.042, 6.315, 7.051], [3.694, 4.316, 8.631], [2.349, 6.754, 7.139]], "O": [[3.094, 3.81, 1.614], [8.302, 7.834, 3.043], [6.27, 3.855, 5.84], [2.606, 6.498, 3.044], [7.135, 5.879, 3.873], [8.173, 9.758, 9.476], [4.471, 8.228, 2.151], [9.718, 4.292, 3.975], [1.887, 3.927, 4.136], [3.605, 1.784, 10.626], [9.39, 7.784, 0.013], [9.143, 2.275, 1.353], [5.742, 9.545, 0.085], [5.159, 7.295, 4.418], [2.2, 7.807, 0.665], [8.878, 1.446, 6.773], [0.868, 5.836, 7.143], [1.964, 9.082, 3.044], [6.83, 10.618, 7.341], [3.476, 0.035, 7.639], [8.236, 10.526, 1.604], [2.465, 7.871, 8.441], [7.969, 2.858, 8.836], [5.612, 3.178, 0.86], [4.544, 6.877, 10.134], [9.852, 0.959, 9.957], [7.46, 4.313, 10.863], [6.236, 6.42, 6.786], [0.906, 2.604, 0.436], [3.799, 5.769, 7.6], [3.799, 9.831, 4.927], [1.509, 9.762, 6.732], [0.065, 1.853, 3.382], [6.8, 6.646, 1.151], [6.555, 9.409, 2.856], [5.084, 5.477, 2.418], [0.118, 3.161, 8.899], [5.898, 1.234, 5.31], [9.233, 4.745, 7.23], [3.068, 1.846, 5.572], [7.291, 3.361, 3.027], [8.727, 5.339, 1.799], [9.998, 5.19, 10.053], [1.735, 0.82, 9.189], [4.247, 4.829, 4.966], [5.39, 4.337, 9.145], [4.535, 2.901, 3.419], [3.507, 2.81, 7.854], [7.367, 6.477, 9.395], [9.606, 6.718, 5.412], [0.919, 5.402, 1.08], [9.59, 7.579, 8.086], [2.506, 1.061, 2.446], [10.787, 6.974, 2.894], [5.238, 0.744, 1.946], [8.1, 9.755, 4.976], [2.647, 7.384, 5.55], [2.393, 4.748, 9.688], [0.265, 9.502, 9.356], [3.345, 9.759, 10.016], [5.472, 1.295, 8.994], [1.412, 0.351, 4.762], [0.145, 2.758, 6.264], [8.374, 1.259, 4.109], [7.093, 0.989, 10.726], [5.731, 8.624, 8.513], [10.203, 9.947, 3.274], [0.588, 10.845, 1.007]], "Ta": [[6.459, 2.81, 9.935], [1.918, 9.733, 8.523], [9.114, 2.653, 3.155], [6.447, 10.317, 9.185], [4.844, 2.784, 5.26], [1.235, 2.336, 4.864], [7.6, 0.475, 5.802], [6.677, 4.572, 1.782], [9.328, 6.165, 3.639], [3.911, 8.345, 0.201], [0.776, 4.282, 10.522], [3.439, 8.258, 4.073], [3.895, 1.975, 1.557], [3.368, 4.765, 3.185], [9.614, 2.991, 7.73], [5.76, 6.758, 8.539], [6.281, 7.468, 2.808], [0.99, 10.712, 2.882], [8.591, 6.121, 10.868]]}}, "run_times": ["melt and quench on the learned potential PET-MAD-S 1.6, 6 runs (98 to 99 atoms): 4,242 to 9,562 s each on 4 vCPUs (AMD EPYC, Intel Xeon).", "r²SCAN+rVV10 relaxation in VASP, 6 runs (98 to 99 atoms): 467 to 1,214 s each on 16 vCPUs (AMD EPYC, Intel Xeon).", "r²SCAN response to a field in VASP, 4 runs (98 to 99 atoms): 1,089 to 2,087 s each on 16 vCPUs (AMD EPYC, Intel Xeon).", "r²SCAN+rVV10 force constants in VASP, 4 runs (98 to 99 atoms): 824 to 1,042 s each on 16 vCPUs (AMD EPYC, Intel Xeon).", "r²SCAN+rVV10 elastic constants in VASP, 6 runs (98 to 99 atoms): 1,402 to 2,928 s each on 16 vCPUs (AMD EPYC, Intel Xeon).", "HSE06 levels in VASP, 4 runs (98 to 99 atoms): 191 to 351 s each on 16 vCPUs (AMD EPYC, Intel Xeon).", "r²SCAN optical spectrum in VASP, 4 runs (98 to 99 atoms): 510 to 850 s each on 16 vCPUs (AMD EPYC, Intel Xeon)."]}